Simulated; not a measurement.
{"formula": "LaCuOTe", "space_group": "P4/nmm", "property": "an insulator's band gap by Slater's half-occupation idea, a semilocal stand-in for GW", "method": {"name": "the DFT-1/2 method, starting from the crystal as relaxed in r²SCAN", "program": "VASP 6.6.1; Quantum ESPRESSO 7.5 for the free atoms' tabulated potentials", "run_in": "PBEsol-1/2", "in_general": "Ferreira, Marques and Teles's method (2008) adds to PBEsol the change in an atom's potential on losing half an electron, cut off to give the widest gap. It is self-consistent, without spin–orbit coupling. Against Tran and Blaha's measured gaps (2017), ours average 0.3 eV too wide for 32 semiconductors (at worst 1.0), and too narrow for five wide-gap oxides (0.5), seven wide-gap halides (1.0), and copper(I) oxide and halides (0.9). Quantum ESPRESSO's atomic code gives that change in the potential, and VASP the levels. Our own scripts trim the change, add it to the PAW data, choose the shells and radii, and find the band edges.", "caveats": ["The compounds of copper(I) that we compared with measurement have much Cu d at the top too. On average the gaps of three halides and an oxide came out 0.9 eV too narrow, and those of six chalcopyrites with S, Se or Te 0.3 eV.", "Its base functional and its rule for d shells were kept here partly because the alternatives overshot measured gaps further, and this crystal may have been among those compared."]}, "notes": ["In plain PBEsol, the valence top's projection on the atoms' orbitals is 45% Cu d and 45% Te p. Half an electron was taken from each of Cu 3d and Te 5p."], "values": {"band_gap_in_PBEsol-1/2_in_eV": 2.24, "excess_of_the_least_direct_gap_over_the_band_gap_in_PBEsol-1/2_in_eV": 0}, "structure": {"origin_choice": 2, "cell": {"a": 4.178, "c": 9.376}, "sites": [["La", "2c", 0.25, 0.25, 0.3737], ["Cu", "2a", 0.75, 0.25, 0], ["O", "2b", 0.75, 0.25, 0.5], ["Te", "2c", 0.25, 0.25, 0.8266]], "relaxed_in": "r²SCAN", "starting_structure": "a calculated one from the Materials Project"}, "notes_on_the_results": {"notes": ["Band gap in PBEsol-1/2, by VASP, on the structure that r²SCAN gave: 2.24 eV, direct, at Γ.", "The radii were scanned on a coarser k-mesh, where plain PBEsol gives a gap of 1.12 eV. Each shell was scanned with the other kept shells corrected. With Cu 3d's potential cut off at 0.81, 0.94 and 1.10 Å, the gap is 2.21, 2.24 and 2.21 eV, against 1.78 without it, so 0.94 Å was taken. With Te 5p's potential cut off at 1.78, 2.08 and 2.43 Å, the gap is 2.14, 2.24 and 2.13 eV, against 1.41 without it, so 2.08 Å was taken.", "With the correction, the projection is 45% Te p and 44% Cu d at the valence top, and 43% La f, 19% La d and 17% Cu s at the conduction bottom. The compounds of copper(I) that we compared with measurement have much Cu d at the top too. On average the gaps of three halides and an oxide came out 0.9 eV too narrow, and those of six chalcopyrites with S, Se or Te 0.3 eV.", "Band gap in r²SCAN itself, by our DFT code in the ground state: 1.48 eV, direct, at Γ."]}, "run_times": {"this_calculation": ["VASP, PBEsol-1/2 ground state and band-edge search, with the coarser runs that choose the correction (8 atoms, 64 k-points): 4.0 min on 16 vCPUs (AMD EPYC)."]}}